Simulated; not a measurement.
{"material": "amorphous Al₀.₉Sr₀.₁O₁.₄₅ on GaN", "family": "amorphous insulators on GaN and silicon carbide", "design": {"channel": "GaN", "host": "Al", "guest": "Sr", "share": 0.1, "nitrogen": 0}, "what": "one periodic stack of amorphous Al₀.₉Sr₀.₁O₁.₄₅ and GaN(0001), with two interfaces", "formula": "Al46Ga120Sr5H18N120O83", "method": "Quenched from the melt with the learned potential PET-MAD, and partly relaxed in r²SCAN with the channel's inner planes held. The barriers use this stack's line-up, HSE06 edges for the channel, and dielectric-dependent PBE0 edges for the vibrating glass. The channel is two mirrored halves, whose backs are capped with hydrogen and face each other across a gap.", "check_against_measurements": {"summary": "Barriers for holes were compared with 18 photoemission values from three groups, mostly of simple oxides on GaN. A change of insulator within one group's values was 0.63 eV off, against 1.03 eV for predicting no change, but among the metal oxides alone it was hardly better than predicting no change. Barriers for electrons failed the same check (1.6 eV off, no better than no change), and oxynitrides, the interface's own dipole and the other properties are unchecked.", "properties": {"barrier for holes": {"bar": "missed, with an error in a change of 0.63 eV, where 0.5 was allowed and predicting no change gives 1.03", "least_change_taken_as_resolved": "0.65 eV"}}, "failed": {"barrier for electrons": "an error in a change of 1.63 eV, against a bar of 0.50 and 1.60 for predicting no change"}}, "known_limit": "Against 12 measured cases on GaN and SiC, ten of this method's conduction edges were within about 0.8 eV, as often high as low. MgO's was about 3 eV too low, and that of an oxide of Al and Ti 1.5 eV too high. So a change in the barrier for electrons between insulators was no better than predicting none.", "caveats": ["By our own rule, a cell is partly crystallised if its cations' strongest Bragg peak is over half a perfect crystal's. Glassy ones have 0.15 to 0.4 of it, and some lie between.", "The hybrid's gaps of these glasses can miss those of real films by about 2 eV either way. Silica's is 9.9 eV against a measured 8.9 (Afanas'ev and Stesmans, 2000), and MgO's barriers on GaN are 2.3 eV for holes and 0.1 for electrons, against a measured 1.2 and 2.8 (Supardan and colleagues, 2019)."], "against_photoemission": "This very pair wasn't compared. In the check's Al₂O₃ on GaN, the insulator's conduction edge over the channel's valence edge is 0.13 eV above the median of 3 series of measurements (whose values span 0.8 eV), and the barrier for holes is within 0.1 eV of the median of 2 series of measurements (whose values span 0.8 eV). This design may miss by another amount.", "quench_ps": 13.8, "partly_crystallised": false, "strongest_bragg_peak_of_the_cations": 0.218, "barriers_ev": {"electrons": 1.552, "holes": 2.452}, "r2scan_gap_at_one_k_point_ev": 2.24, "largest_force_left_ev_angstrom": 0.104, "structure_from_learned_potential": {"lattice_angstrom": [[9.567, 5.524, 0.0], [-9.567, 5.524, 0.0], [0.0, 0.0, 46.932]], "sites_fractional": [["Ga", 0.003, 0.5019, 0.5971], ["Ga", 0.1772, 0.836, 0.5993], ["Ga", 0.008, 0.9994, 0.6004], ["Ga", 0.177, 0.3357, 0.5984], ["Ga", 0.3369, 0.6612, 0.5963], ["Ga", 0.3407, 0.1686, 0.5982], ["Ga", 0.5044, 0.4968, 0.5978], ["Ga", 0.6698, 0.8321, 0.5965], ["Ga", 0.5046, 0.9937, 0.5984], ["Ga", 0.6723, 0.3343, 0.5973], ["Ga", 0.837, 0.6687, 0.5965], ["Ga", 0.8299, 0.1602, 0.5986], ["N", 0.1719, 0.6678, 0.5847], ["N", 0.3418, 0.0026, 0.5846], ["N", 0.172, 0.1658, 0.5852], ["N", 0.3397, 0.498, 0.5827], ["N", 0.5016, 0.8303, 0.583], ["N", 0.5051, 0.3314, 0.5839], ["N", 0.6681, 0.664, 0.5837], ["N", 0.8416, 0.9997, 0.585], ["N", 0.6664, 0.1647, 0.5845], ["N", 0.8357, 0.4996, 0.5832], ["N", 0.0086, 0.8347, 0.5849], ["N", 0.0026, 0.3306, 0.5859], ["Ga", 0.1674, 0.6674, 0.5427], ["Ga", 0.3346, 0.0004, 0.5429], ["Ga", 0.1669, 0.1661, 0.5432], ["Ga", 0.3342, 0.4995, 0.5421], ["Ga", 0.5001, 0.8332, 0.5421], ["Ga", 0.5003, 0.3329, 0.5425], ["Ga", 0.6662, 0.6659, 0.5423], ["Ga", 0.8352, 0.0003, 0.5431], ["Ga", 0.6662, 0.1662, 0.5427], ["Ga", 0.8333, 0.4998, 0.5421], ["Ga", 0.0017, 0.8342, 0.5431], ["Ga", 0.0004, 0.3326, 0.5434], ["N", 0.0, 0.5, 0.5289], ["N", 0.1667, 0.8333, 0.5289], ["N", 0.0, 0.0, 0.5289], ["N", 0.1667, 0.3333, 0.5289], ["N", 0.3333, 0.6667, 0.5289], ["N", 0.3333, 0.1667, 0.5289], ["N", 0.5, 0.5, 0.5289], ["N", 0.6667, 0.8333, 0.5289], ["N", 0.5, 0.0, 0.5289], ["N", 0.6667, 0.3333, 0.5289], ["N", 0.8333, 0.6667, 0.5289], ["N", 0.8333, 0.1667, 0.5289], ["Ga", 0.0, 0.5, 0.4872], ["Ga", 0.1667, 0.8333, 0.4872], ["Ga", 0.0, 0.0, 0.4872], ["Ga", 0.1667, 0.3333, 0.4872], ["Ga", 0.3333, 0.6667, 0.4872], ["Ga", 0.3333, 0.1667, 0.4872], ["Ga", 0.5, 0.5, 0.4872], ["Ga", 0.6667, 0.8333, 0.4872], ["Ga", 0.5, 0.0, 0.4872], ["Ga", 0.6667, 0.3333, 0.4872], ["Ga", 0.8333, 0.6667, 0.4872], ["Ga", 0.8333, 0.1667, 0.4872], ["N", 0.1667, 0.6667, 0.4735], ["N", 0.3333, 1.0, 0.4735], ["N", 0.1667, 0.1667, 0.4735], ["N", 0.3333, 0.5, 0.4735], ["N", 0.5, 0.8333, 0.4735], ["N", 0.5, 0.3333, 0.4735], ["N", 0.6667, 0.6667, 0.4735], ["N", 0.8333, 1.0, 0.4735], ["N", 0.6667, 0.1667, 0.4735], ["N", 0.8333, 0.5, 0.4735], ["N", 0.0, 0.8333, 0.4735], ["N", 1.0, 0.3333, 0.4735], ["Ga", 0.1667, 0.6667, 0.4318], ["Ga", 0.3333, 1.0, 0.4318], ["Ga", 0.1667, 0.1667, 0.4318], ["Ga", 0.3333, 0.5, 0.4318], ["Ga", 0.5, 0.8333, 0.4318], ["Ga", 0.5, 0.3333, 0.4318], ["Ga", 0.6667, 0.6667, 0.4318], ["Ga", 0.8333, 1.0, 0.4318], ["Ga", 0.6667, 0.1667, 0.4318], ["Ga", 0.8333, 0.5, 0.4318], ["Ga", 0.0, 0.8333, 0.4318], ["Ga", 1.0, 0.3333, 0.4318], ["N", 0.0, 0.5, 0.4182], ["N", 0.1667, 0.8333, 0.4182], ["N", 0.0, 0.0, 0.4182], ["N", 0.1667, 0.3333, 0.4182], ["N", 0.3333, 0.6667, 0.4182], ["N", 0.3333, 0.1667, 0.4182], ["N", 0.5, 0.5, 0.4182], ["N", 0.6667, 0.8333, 0.4182], ["N", 0.5, 0.0, 0.4182], ["N", 0.6667, 0.3333, 0.4182], ["N", 0.8333, 0.6667, 0.4182], ["N", 0.8333, 0.1667, 0.4182], ["Ga", 0.0, 0.5, 0.3765], ["Ga", 0.1667, 0.8333, 0.3765], ["Ga", 0.0, 0.0, 0.3765], ["Ga", 0.1667, 0.3333, 0.3765], ["Ga", 0.3333, 0.6667, 0.3765], ["Ga", 0.3333, 0.1667, 0.3765], ["Ga", 0.5, 0.5, 0.3765], ["Ga", 0.6667, 0.8333, 0.3765], ["Ga", 0.5, 0.0, 0.3765], ["Ga", 0.6667, 0.3333, 0.3765], ["Ga", 0.8333, 0.6667, 0.3765], ["Ga", 0.8333, 0.1667, 0.3765], ["N", 0.1667, 0.6667, 0.3628], ["N", 0.3333, 1.0, 0.3628], ["N", 0.1667, 0.1667, 0.3628], ["N", 0.3333, 0.5, 0.3628], ["N", 0.5, 0.8333, 0.3628], ["N", 0.5, 0.3333, 0.3628], ["N", 0.6667, 0.6667, 0.3628], ["N", 0.8333, 1.0, 0.3628], ["N", 0.6667, 0.1667, 0.3628], ["N", 0.8333, 0.5, 0.3628], ["N", 0.0, 0.8333, 0.3628], ["N", 1.0, 0.3333, 0.3628], ["H", 0.3333, 1.0, 0.3411], ["H", 0.1667, 0.1667, 0.3411], ["H", 0.3333, 0.5, 0.3411], ["H", 0.5, 0.8333, 0.3411], ["H", 0.6667, 0.6667, 0.3411], ["H", 0.6667, 0.1667, 0.3411], ["H", 0.8333, 0.5, 0.3411], ["H", 0.0, 0.8333, 0.3411], ["H", 1.0, 0.3333, 0.3411], ["Ga", 0.0028, 0.5019, 0.999], ["Ga", 0.1605, 0.834, 0.0024], ["Ga", 0.9982, 0.9963, 0.9982], ["Ga", 0.1739, 0.34, 0.0012], ["Ga", 0.3298, 0.6701, 0.9997], ["Ga", 0.328, 0.1604, 0.0], ["Ga", 0.495, 0.4959, 0.0041], ["Ga", 0.6643, 0.8294, 0.0007], ["Ga", 0.5021, 0.9944, 0.9984], ["Ga", 0.656, 0.3252, 0.9972], ["Ga", 0.8311, 0.6676, 0.0018], ["Ga", 0.8353, 0.1715, 0.0004], ["N", 0.1636, 0.6669, 0.0145], ["N", 0.3358, 0.9968, 0.0129], ["N", 0.1636, 0.1665, 0.0132], ["N", 0.3329, 0.5065, 0.015], ["N", 0.4984, 0.8316, 0.0142], ["N", 0.4959, 0.3262, 0.0142], ["N", 0.6636, 0.6636, 0.0156], ["N", 0.8328, 0.0012, 0.012], ["N", 0.6645, 0.1653, 0.0128], ["N", 0.8285, 0.4936, 0.0108], ["N", 0.9954, 0.8344, 0.0156], ["N", 0.0031, 0.3354, 0.0137], ["Ga", 0.1664, 0.6662, 0.0555], ["Ga", 0.3345, 0.9996, 0.055], ["Ga", 0.166, 0.1662, 0.055], ["Ga", 0.333, 0.5015, 0.0561], ["Ga", 0.4996, 0.8331, 0.0553], ["Ga", 0.5001, 0.3316, 0.0555], ["Ga", 0.6667, 0.667, 0.0562], ["Ga", 0.8339, 0.0001, 0.0545], ["Ga", 0.6659, 0.1663, 0.0547], ["Ga", 0.8325, 0.4985, 0.0542], ["Ga", 0.9994, 0.834, 0.0561], ["Ga", 0.0006, 0.3339, 0.0553], ["N", 0.0, 0.5, 0.069], ["N", 0.1667, 0.8333, 0.069], ["N", 0.0, 0.0, 0.069], ["N", 0.1667, 0.3333, 0.069], ["N", 0.3333, 0.6667, 0.069], ["N", 0.3333, 0.1667, 0.069], ["N", 0.5, 0.5, 0.069], ["N", 0.6667, 0.8333, 0.069], ["N", 0.5, 0.0, 0.069], ["N", 0.6667, 0.3333, 0.069], ["N", 0.8333, 0.6667, 0.069], ["N", 0.8333, 0.1667, 0.069], ["Ga", 0.0, 0.5, 0.1107], ["Ga", 0.1667, 0.8333, 0.1107], ["Ga", 0.0, 0.0, 0.1107], ["Ga", 0.1667, 0.3333, 0.1107], ["Ga", 0.3333, 0.6667, 0.1107], ["Ga", 0.3333, 0.1667, 0.1107], ["Ga", 0.5, 0.5, 0.1107], ["Ga", 0.6667, 0.8333, 0.1107], ["Ga", 0.5, 0.0, 0.1107], ["Ga", 0.6667, 0.3333, 0.1107], ["Ga", 0.8333, 0.6667, 0.1107], ["Ga", 0.8333, 0.1667, 0.1107], ["N", 0.1667, 0.6667, 0.1243], ["N", 0.3333, 1.0, 0.1243], ["N", 0.1667, 0.1667, 0.1243], ["N", 0.3333, 0.5, 0.1243], ["N", 0.5, 0.8333, 0.1243], ["N", 0.5, 0.3333, 0.1243], ["N", 0.6667, 0.6667, 0.1243], ["N", 0.8333, 1.0, 0.1243], ["N", 0.6667, 0.1667, 0.1243], ["N", 0.8333, 0.5, 0.1243], ["N", 0.0, 0.8333, 0.1243], ["N", 1.0, 0.3333, 0.1243], ["Ga", 0.1667, 0.6667, 0.166], ["Ga", 0.3333, 1.0, 0.166], ["Ga", 0.1667, 0.1667, 0.166], ["Ga", 0.3333, 0.5, 0.166], ["Ga", 0.5, 0.8333, 0.166], ["Ga", 0.5, 0.3333, 0.166], ["Ga", 0.6667, 0.6667, 0.166], ["Ga", 0.8333, 1.0, 0.166], ["Ga", 0.6667, 0.1667, 0.166], ["Ga", 0.8333, 0.5, 0.166], ["Ga", 0.0, 0.8333, 0.166], ["Ga", 1.0, 0.3333, 0.166], ["N", 0.0, 0.5, 0.1797], ["N", 0.1667, 0.8333, 0.1797], ["N", 0.0, 0.0, 0.1797], ["N", 0.1667, 0.3333, 0.1797], ["N", 0.3333, 0.6667, 0.1797], ["N", 0.3333, 0.1667, 0.1797], ["N", 0.5, 0.5, 0.1797], ["N", 0.6667, 0.8333, 0.1797], ["N", 0.5, 0.0, 0.1797], ["N", 0.6667, 0.3333, 0.1797], ["N", 0.8333, 0.6667, 0.1797], ["N", 0.8333, 0.1667, 0.1797], ["Ga", 0.0, 0.5, 0.2214], ["Ga", 0.1667, 0.8333, 0.2214], ["Ga", 0.0, 0.0, 0.2214], ["Ga", 0.1667, 0.3333, 0.2214], ["Ga", 0.3333, 0.6667, 0.2214], ["Ga", 0.3333, 0.1667, 0.2214], ["Ga", 0.5, 0.5, 0.2214], ["Ga", 0.6667, 0.8333, 0.2214], ["Ga", 0.5, 0.0, 0.2214], ["Ga", 0.6667, 0.3333, 0.2214], ["Ga", 0.8333, 0.6667, 0.2214], ["Ga", 0.8333, 0.1667, 0.2214], ["N", 0.1667, 0.6667, 0.235], ["N", 0.3333, 1.0, 0.235], ["N", 0.1667, 0.1667, 0.235], ["N", 0.3333, 0.5, 0.235], ["N", 0.5, 0.8333, 0.235], ["N", 0.5, 0.3333, 0.235], ["N", 0.6667, 0.6667, 0.235], ["N", 0.8333, 1.0, 0.235], ["N", 0.6667, 0.1667, 0.235], ["N", 0.8333, 0.5, 0.235], ["N", 0.0, 0.8333, 0.235], ["N", 1.0, 0.3333, 0.235], ["H", 0.3333, 1.0, 0.2567], ["H", 0.1667, 0.1667, 0.2567], ["H", 0.3333, 0.5, 0.2567], ["H", 0.5, 0.8333, 0.2567], ["H", 0.6667, 0.6667, 0.2567], ["H", 0.6667, 0.1667, 0.2567], ["H", 0.8333, 0.5, 0.2567], ["H", 0.0, 0.8333, 0.2567], ["H", 1.0, 0.3333, 0.2567], ["Sr", 0.8084, 0.814, 0.6676], ["O", 0.9011, 0.0549, 0.8809], ["Al", 0.744, 0.6287, 0.8959], ["O", 0.476, 0.485, 0.7429], ["Al", 0.7652, 0.8958, 0.7927], ["Al", 0.8417, 0.5213, 0.6487], ["O", 0.9379, 0.0322, 0.7794], ["O", 0.3525, 0.1694, 0.6397], ["O", 0.3786, 0.6761, 0.8604], ["Sr", 0.569, 0.1282, 0.8673], ["O", 0.9839, 0.3089, 0.7939], ["O", 0.9896, 0.6539, 0.9251], ["O", 0.7444, 0.3808, 0.7308], ["Al", 0.1918, 0.0152, 0.653], ["O", 0.5504, 0.4015, 0.6903], ["O", 0.4792, 0.4502, 0.6368], ["Al", 0.8893, 0.1638, 0.9043], ["O", 0.8977, 0.9543, 0.7252], ["O", 0.8022, 0.2181, 0.6909], ["Al", 0.3594, 0.496, 0.6539], ["O", 0.1855, 0.7378, 0.7608], ["Al", 0.3503, 0.4529, 0.9373], ["O", 0.315, 0.5295, 0.771], ["Al", 0.8505, 0.5444, 0.838], ["O", 0.0235, 0.1811, 0.6948], ["Al", 0.4971, 0.6618, 0.7595], ["O", 0.6012, 0.2618, 0.9573], ["O", 0.832, 0.6618, 0.6352], ["Al", 0.9661, 0.8004, 0.9425], ["O", 0.4699, 0.8135, 0.9039], ["O", 0.8457, 0.2308, 0.9619], ["O", 0.5518, 0.9867, 0.9591], ["Sr", 0.4509, 0.1458, 0.7248], ["O", 0.1954, 0.38, 0.9618], ["O", 0.444, 0.5124, 0.8266], ["O", 0.3253, 0.2929, 0.9238], ["O", 0.0273, 0.1986, 0.9288], ["O", 0.433, 0.1244, 0.908], ["O", 0.4971, 0.6306, 0.9277], ["O", 0.3032, 0.4378, 0.6929], ["O", 0.3976, 0.8219, 0.6826], ["O", 0.4504, 0.7834, 0.7801], ["O", 0.1928, 0.022, 0.7541], ["Al", 0.1383, 0.4516, 0.8842], ["Al", 0.0288, 0.4179, 0.8223], ["O", 0.868, 0.7997, 0.909], ["O", 0.8701, 0.5501, 0.6854], ["Al", 0.8634, 0.3283, 0.7211], ["O", 0.4896, 0.7058, 0.7242], ["O", 0.7175, 0.6486, 0.7147], ["Al", 0.1556, 0.6971, 0.9449], ["O", 0.4852, 0.4785, 0.9657], ["Al", 0.4955, 0.8065, 0.9428], ["Al", 0.9625, 0.5463, 0.8967], ["Al", 0.1434, 0.3341, 0.7123], ["O", 0.1294, 0.6079, 0.8808], ["Al", 0.2658, 0.6604, 0.7796], ["Al", 0.1549, 0.1351, 0.9383], ["O", 0.9542, 0.7799, 0.7575], ["Al", 0.3241, 0.3754, 0.7628], ["O", 0.6126, 0.644, 0.8748], ["Al", 0.6251, 0.642, 0.8373], ["O", 0.0489, 0.9232, 0.8578], ["O", 0.1106, 0.8036, 0.965], ["O", 0.5084, 0.9543, 0.6382], ["O", 0.0516, 0.4333, 0.7149], ["Al", 0.7209, 0.4901, 0.7073], ["Al", 0.2673, 0.9754, 0.9007], ["Al", 0.6742, 0.1047, 0.6648], ["Al", 0.5014, 0.783, 0.6525], ["O", 0.7193, 0.8032, 0.8235], ["O", 0.2862, 0.9017, 0.8651], ["Al", 0.1276, 0.8534, 0.8387], ["O", 0.8569, 0.183, 0.7408], ["O", 0.2063, 0.9425, 0.8059], ["Al", 0.1242, 0.8538, 0.7714], ["Al", 0.5265, 0.8649, 0.7095], ["O", 0.3038, 0.1393, 0.9615], ["Al", 0.9758, 0.9516, 0.8867], ["O", 0.8319, 0.5557, 0.8762], ["O", 0.7962, 0.1527, 0.6368], ["O", 0.252, 0.8229, 0.9166], ["O", 0.6851, 0.7632, 0.766], ["O", 0.0008, 0.6898, 0.8263], ["Sr", 0.1244, 0.692, 0.7068], ["Al", 0.3035, 0.5459, 0.8344], ["Al", 0.6352, 0.6267, 0.9488], ["O", 0.5334, 0.9785, 0.7352], ["Al", 0.5124, 0.3226, 0.6547], ["O", 0.4703, 0.0769, 0.7808], ["O", 0.6725, 0.5101, 0.8272], ["Al", 0.8137, 0.7773, 0.7407], ["O", 0.3548, 0.6433, 0.6353], ["O", 0.3251, 0.7122, 0.9605], ["O", 0.2851, 0.4968, 0.904], ["O", 0.7224, 0.1442, 0.9097], ["O", 0.8822, 0.4051, 0.8387], ["O", 0.3762, 0.2894, 0.7884], ["Al", 0.851, 0.0862, 0.7084], ["Al", 0.3583, 0.1132, 0.7997], ["Al", 0.055, 0.0574, 0.7491], ["O", 0.6771, 0.3638, 0.6381], ["O", 0.6865, 0.9597, 0.689], ["O", 0.5284, 0.1245, 0.6755], ["O", 0.0526, 0.512, 0.9601], ["O", 0.016, 0.9832, 0.9593], ["O", 0.6602, 0.831, 0.6347], ["Al", 0.4463, 0.24, 0.9365], ["O", 0.9794, 0.3766, 0.9056], ["Al", 0.5372, 0.9689, 0.7724], ["O", 0.8118, 0.6961, 0.964], ["Al", 0.4897, 0.3761, 0.8191], ["Sr", 0.0025, 0.3284, 0.6579], ["Al", 0.3796, 0.9576, 0.6637], ["Al", 0.4656, 0.6533, 0.8917], ["Al", 0.4938, 0.5533, 0.7059], ["O", 0.2056, 0.3616, 0.6367], ["O", 0.2249, 0.8824, 0.6377], ["O", 0.1932, 0.5819, 0.8126], ["O", 0.983, 0.5109, 0.6356], ["Al", 0.0264, 0.3464, 0.9465], ["O", 0.6301, 0.7902, 0.9627], ["O", 0.25, 0.9798, 0.6859], ["Al", 0.3031, 0.7655, 0.8842], ["O", 0.6554, 0.5186, 0.9231], ["O", 0.1698, 0.2538, 0.7441], ["O", 0.706, 0.0223, 0.7884], ["Al", 0.6734, 0.1549, 0.9447], ["O", 0.0352, 0.994, 0.6399], ["O", 0.451, 0.2113, 0.8316], ["O", 0.1449, 0.4006, 0.849], ["O", 0.5163, 0.6474, 0.6732], ["Al", 0.8776, 0.1586, 0.7769], ["O", 0.1319, 0.01, 0.9105]]}, "structure_after_r2scan": {"lattice_angstrom": [[9.567, 5.524, 0.0], [-9.567, 5.524, 0.0], [0.0, 0.0, 46.932]], "sites_fractional": [["Ga", 0.0021, 0.5028, 0.5972], ["Ga", 0.1759, 0.8361, 0.5989], ["Ga", 0.0063, 0.9994, 0.6001], ["Ga", 0.1766, 0.3362, 0.5984], ["Ga", 0.3366, 0.6612, 0.5964], ["Ga", 0.3392, 0.1683, 0.5979], ["Ga", 0.5036, 0.4955, 0.5982], ["Ga", 0.6682, 0.832, 0.5966], ["Ga", 0.5037, 0.9945, 0.5981], ["Ga", 0.6717, 0.335, 0.5971], ["Ga", 0.8363, 0.6693, 0.5962], ["Ga", 0.8288, 0.1608, 0.5985], ["N", 0.1716, 0.6681, 0.5847], ["N", 0.3409, 0.0026, 0.5843], ["N", 0.1709, 0.1661, 0.5851], ["N", 0.34, 0.4983, 0.5829], ["N", 0.5008, 0.8309, 0.583], ["N", 0.5043, 0.3312, 0.5838], ["N", 0.6667, 0.6639, 0.5838], ["N", 0.84, 0.9999, 0.5849], ["N", 0.6657, 0.1652, 0.5843], ["N", 0.8352, 0.5002, 0.583], ["N", 0.0079, 0.8351, 0.5846], ["N", 0.0021, 0.3315, 0.586], ["Ga", 0.1674, 0.6675, 0.5428], ["Ga", 0.3347, 0.0006, 0.5428], ["Ga", 0.1669, 0.1665, 0.5432], ["Ga", 0.3343, 0.4996, 0.5421], ["Ga", 0.5, 0.8332, 0.5421], ["Ga", 0.5003, 0.3331, 0.5425], ["Ga", 0.6659, 0.6658, 0.5425], ["Ga", 0.835, 0.0003, 0.5431], ["Ga", 0.6661, 0.1663, 0.5427], ["Ga", 0.8333, 0.5, 0.5421], ["Ga", 0.0016, 0.8343, 0.543], ["Ga", 0.0003, 0.3328, 0.5435], ["N", 0.0, 0.5, 0.5289], ["N", 0.1667, 0.8333, 0.5289], ["N", 0.0, 0.0, 0.5289], ["N", 0.1667, 0.3333, 0.5289], ["N", 0.3333, 0.6667, 0.5289], ["N", 0.3333, 0.1667, 0.5289], ["N", 0.5, 0.5, 0.5289], ["N", 0.6667, 0.8333, 0.5289], ["N", 0.5, 0.0, 0.5289], ["N", 0.6667, 0.3333, 0.5289], ["N", 0.8333, 0.6667, 0.5289], ["N", 0.8333, 0.1667, 0.5289], ["Ga", 0.0, 0.5, 0.4872], ["Ga", 0.1667, 0.8333, 0.4872], ["Ga", 0.0, 0.0, 0.4872], ["Ga", 0.1667, 0.3333, 0.4872], ["Ga", 0.3333, 0.6667, 0.4872], ["Ga", 0.3333, 0.1667, 0.4872], ["Ga", 0.5, 0.5, 0.4872], ["Ga", 0.6667, 0.8333, 0.4872], ["Ga", 0.5, 0.0, 0.4872], ["Ga", 0.6667, 0.3333, 0.4872], ["Ga", 0.8333, 0.6667, 0.4872], ["Ga", 0.8333, 0.1667, 0.4872], ["N", 0.1667, 0.6667, 0.4735], ["N", 0.3333, 1.0, 0.4735], ["N", 0.1667, 0.1667, 0.4735], ["N", 0.3333, 0.5, 0.4735], ["N", 0.5, 0.8333, 0.4735], ["N", 0.5, 0.3333, 0.4735], ["N", 0.6667, 0.6667, 0.4735], ["N", 0.8333, 1.0, 0.4735], ["N", 0.6667, 0.1667, 0.4735], ["N", 0.8333, 0.5, 0.4735], ["N", 0.0, 0.8333, 0.4735], ["N", 1.0, 0.3333, 0.4735], ["Ga", 0.1667, 0.6667, 0.4318], ["Ga", 0.3333, 1.0, 0.4318], ["Ga", 0.1667, 0.1667, 0.4318], ["Ga", 0.3333, 0.5, 0.4318], ["Ga", 0.5, 0.8333, 0.4318], ["Ga", 0.5, 0.3333, 0.4318], ["Ga", 0.6667, 0.6667, 0.4318], ["Ga", 0.8333, 1.0, 0.4318], ["Ga", 0.6667, 0.1667, 0.4318], ["Ga", 0.8333, 0.5, 0.4318], ["Ga", 0.0, 0.8333, 0.4318], ["Ga", 1.0, 0.3333, 0.4318], ["N", 0.0, 0.5, 0.4182], ["N", 0.1667, 0.8333, 0.4182], ["N", 0.0, 0.0, 0.4182], ["N", 0.1667, 0.3333, 0.4182], ["N", 0.3333, 0.6667, 0.4182], ["N", 0.3333, 0.1667, 0.4182], ["N", 0.5, 0.5, 0.4182], ["N", 0.6667, 0.8333, 0.4182], ["N", 0.5, 0.0, 0.4182], ["N", 0.6667, 0.3333, 0.4182], ["N", 0.8333, 0.6667, 0.4182], ["N", 0.8333, 0.1667, 0.4182], ["Ga", 0.0, 0.5, 0.3765], ["Ga", 0.1667, 0.8333, 0.3765], ["Ga", 0.0, 0.0, 0.3765], ["Ga", 0.1667, 0.3333, 0.3765], ["Ga", 0.3333, 0.6667, 0.3765], ["Ga", 0.3333, 0.1667, 0.3765], ["Ga", 0.5, 0.5, 0.3765], ["Ga", 0.6667, 0.8333, 0.3765], ["Ga", 0.5, 0.0, 0.3765], ["Ga", 0.6667, 0.3333, 0.3765], ["Ga", 0.8333, 0.6667, 0.3765], ["Ga", 0.8333, 0.1667, 0.3765], ["N", 0.1667, 0.6667, 0.3628], ["N", 0.3333, 1.0, 0.3628], ["N", 0.1667, 0.1667, 0.3628], ["N", 0.3333, 0.5, 0.3628], ["N", 0.5, 0.8333, 0.3628], ["N", 0.5, 0.3333, 0.3628], ["N", 0.6667, 0.6667, 0.3628], ["N", 0.8333, 1.0, 0.3628], ["N", 0.6667, 0.1667, 0.3628], ["N", 0.8333, 0.5, 0.3628], ["N", 0.0, 0.8333, 0.3628], ["N", 1.0, 0.3333, 0.3628], ["H", 0.3333, 1.0, 0.3411], ["H", 0.1667, 0.1667, 0.3411], ["H", 0.3333, 0.5, 0.3411], ["H", 0.5, 0.8333, 0.3411], ["H", 0.6667, 0.6667, 0.3411], ["H", 0.6667, 0.1667, 0.3411], ["H", 0.8333, 0.5, 0.3411], ["H", 0.0, 0.8333, 0.3411], ["H", 1.0, 0.3333, 0.3411], ["Ga", 0.001, 0.5042, 0.9989], ["Ga", 0.1585, 0.8354, 0.0024], ["Ga", 0.9971, 0.9981, 0.9978], ["Ga", 0.1722, 0.3424, 0.0011], ["Ga", 0.3276, 0.6723, 0.9995], ["Ga", 0.3259, 0.1617, 0.9997], ["Ga", 0.4932, 0.4976, 0.0039], ["Ga", 0.6625, 0.8313, 0.0004], ["Ga", 0.5003, 0.996, 0.9984], ["Ga", 0.6539, 0.3268, 0.9972], ["Ga", 0.8291, 0.6696, 0.0016], ["Ga", 0.8333, 0.1734, 0.0004], ["N", 0.162, 0.6685, 0.0145], ["N", 0.3341, 0.9986, 0.0128], ["N", 0.1621, 0.1685, 0.013], ["N", 0.3315, 0.5085, 0.015], ["N", 0.4968, 0.8332, 0.0141], ["N", 0.494, 0.3279, 0.014], ["N", 0.6617, 0.6655, 0.0155], ["N", 0.8316, 0.003, 0.0118], ["N", 0.6626, 0.1668, 0.0128], ["N", 0.8267, 0.4956, 0.0108], ["N", 0.9934, 0.8362, 0.0156], ["N", 0.0014, 0.3376, 0.0135], ["Ga", 0.1663, 0.6665, 0.0555], ["Ga", 0.3344, 1.0, 0.0549], ["Ga", 0.1656, 0.1665, 0.0548], ["Ga", 0.3328, 0.5018, 0.056], ["Ga", 0.4993, 0.8333, 0.0552], ["Ga", 0.4997, 0.3319, 0.0554], ["Ga", 0.6664, 0.6672, 0.0561], ["Ga", 0.8337, 0.0004, 0.0544], ["Ga", 0.6655, 0.1665, 0.0547], ["Ga", 0.8322, 0.4988, 0.0542], ["Ga", 0.999, 0.8342, 0.0561], ["Ga", 0.0004, 0.3342, 0.0552], ["N", 0.0, 0.5, 0.069], ["N", 0.1667, 0.8333, 0.069], ["N", 0.0, 0.0, 0.069], ["N", 0.1667, 0.3333, 0.069], ["N", 0.3333, 0.6667, 0.069], ["N", 0.3333, 0.1667, 0.069], ["N", 0.5, 0.5, 0.069], ["N", 0.6667, 0.8333, 0.069], ["N", 0.5, 0.0, 0.069], ["N", 0.6667, 0.3333, 0.069], ["N", 0.8333, 0.6667, 0.069], ["N", 0.8333, 0.1667, 0.069], ["Ga", 0.0, 0.5, 0.1107], ["Ga", 0.1667, 0.8333, 0.1107], ["Ga", 0.0, 0.0, 0.1107], ["Ga", 0.1667, 0.3333, 0.1107], ["Ga", 0.3333, 0.6667, 0.1107], ["Ga", 0.3333, 0.1667, 0.1107], ["Ga", 0.5, 0.5, 0.1107], ["Ga", 0.6667, 0.8333, 0.1107], ["Ga", 0.5, 0.0, 0.1107], ["Ga", 0.6667, 0.3333, 0.1107], ["Ga", 0.8333, 0.6667, 0.1107], ["Ga", 0.8333, 0.1667, 0.1107], ["N", 0.1667, 0.6667, 0.1243], ["N", 0.3333, 1.0, 0.1243], ["N", 0.1667, 0.1667, 0.1243], ["N", 0.3333, 0.5, 0.1243], ["N", 0.5, 0.8333, 0.1243], ["N", 0.5, 0.3333, 0.1243], ["N", 0.6667, 0.6667, 0.1243], ["N", 0.8333, 1.0, 0.1243], ["N", 0.6667, 0.1667, 0.1243], ["N", 0.8333, 0.5, 0.1243], ["N", 0.0, 0.8333, 0.1243], ["N", 1.0, 0.3333, 0.1243], ["Ga", 0.1667, 0.6667, 0.166], ["Ga", 0.3333, 1.0, 0.166], ["Ga", 0.1667, 0.1667, 0.166], ["Ga", 0.3333, 0.5, 0.166], ["Ga", 0.5, 0.8333, 0.166], ["Ga", 0.5, 0.3333, 0.166], ["Ga", 0.6667, 0.6667, 0.166], ["Ga", 0.8333, 1.0, 0.166], ["Ga", 0.6667, 0.1667, 0.166], ["Ga", 0.8333, 0.5, 0.166], ["Ga", 0.0, 0.8333, 0.166], ["Ga", 1.0, 0.3333, 0.166], ["N", 0.0, 0.5, 0.1797], ["N", 0.1667, 0.8333, 0.1797], ["N", 0.0, 0.0, 0.1797], ["N", 0.1667, 0.3333, 0.1797], ["N", 0.3333, 0.6667, 0.1797], ["N", 0.3333, 0.1667, 0.1797], ["N", 0.5, 0.5, 0.1797], ["N", 0.6667, 0.8333, 0.1797], ["N", 0.5, 0.0, 0.1797], ["N", 0.6667, 0.3333, 0.1797], ["N", 0.8333, 0.6667, 0.1797], ["N", 0.8333, 0.1667, 0.1797], ["Ga", 0.0, 0.5, 0.2214], ["Ga", 0.1667, 0.8333, 0.2214], ["Ga", 0.0, 0.0, 0.2214], ["Ga", 0.1667, 0.3333, 0.2214], ["Ga", 0.3333, 0.6667, 0.2214], ["Ga", 0.3333, 0.1667, 0.2214], ["Ga", 0.5, 0.5, 0.2214], ["Ga", 0.6667, 0.8333, 0.2214], ["Ga", 0.5, 0.0, 0.2214], ["Ga", 0.6667, 0.3333, 0.2214], ["Ga", 0.8333, 0.6667, 0.2214], ["Ga", 0.8333, 0.1667, 0.2214], ["N", 0.1667, 0.6667, 0.235], ["N", 0.3333, 1.0, 0.235], ["N", 0.1667, 0.1667, 0.235], ["N", 0.3333, 0.5, 0.235], ["N", 0.5, 0.8333, 0.235], ["N", 0.5, 0.3333, 0.235], ["N", 0.6667, 0.6667, 0.235], ["N", 0.8333, 1.0, 0.235], ["N", 0.6667, 0.1667, 0.235], ["N", 0.8333, 0.5, 0.235], ["N", 0.0, 0.8333, 0.235], ["N", 1.0, 0.3333, 0.235], ["H", 0.3333, 1.0, 0.2567], ["H", 0.1667, 0.1667, 0.2567], ["H", 0.3333, 0.5, 0.2567], ["H", 0.5, 0.8333, 0.2567], ["H", 0.6667, 0.6667, 0.2567], ["H", 0.6667, 0.1667, 0.2567], ["H", 0.8333, 0.5, 0.2567], ["H", 0.0, 0.8333, 0.2567], ["H", 1.0, 0.3333, 0.2567], ["Sr", 0.8024, 0.8119, 0.6676], ["O", 0.8983, 0.0632, 0.881], ["Al", 0.7388, 0.638, 0.8954], ["O", 0.4687, 0.4893, 0.7432], ["Al", 0.7556, 0.8997, 0.7923], ["Al", 0.8388, 0.5236, 0.6487], ["O", 0.9285, 0.0352, 0.7786], ["O", 0.348, 0.1675, 0.6391], ["O", 0.3682, 0.678, 0.8603], ["Sr", 0.5888, 0.1703, 0.8672], ["O", 0.9697, 0.3108, 0.7944], ["O", 0.9855, 0.661, 0.9251], ["O", 0.7399, 0.3831, 0.7306], ["Al", 0.1873, 0.0151, 0.6527], ["O", 0.5457, 0.3973, 0.6904], ["O", 0.4785, 0.4472, 0.6371], ["Al", 0.886, 0.1703, 0.9048], ["O", 0.8883, 0.9546, 0.7246], ["O", 0.7981, 0.2222, 0.6903], ["Al", 0.3605, 0.4965, 0.654], ["O", 0.1776, 0.7418, 0.7603], ["Al", 0.346, 0.4571, 0.9372], ["O", 0.3062, 0.5338, 0.7706], ["Al", 0.8408, 0.5482, 0.8378], ["O", 0.0196, 0.1837, 0.695], ["Al", 0.4885, 0.6657, 0.7595], ["O", 0.5972, 0.2652, 0.9571], ["O", 0.8298, 0.6637, 0.6348], ["Al", 0.9607, 0.8033, 0.9426], ["O", 0.4617, 0.8158, 0.9039], ["O", 0.8421, 0.2342, 0.962], ["O", 0.5487, 0.9899, 0.959], ["Sr", 0.444, 0.1523, 0.7246], ["O", 0.1928, 0.3871, 0.9619], ["O", 0.433, 0.5147, 0.8267], ["O", 0.3212, 0.2969, 0.9239], ["O", 0.0242, 0.2039, 0.9292], ["O", 0.4308, 0.1327, 0.907], ["O", 0.4907, 0.6354, 0.9277], ["O", 0.3003, 0.4401, 0.6929], ["O", 0.3962, 0.8269, 0.682], ["O", 0.441, 0.7877, 0.7796], ["O", 0.1806, 0.022, 0.7523], ["Al", 0.1323, 0.457, 0.8844], ["Al", 0.0161, 0.4204, 0.8226], ["O", 0.8637, 0.8072, 0.909], ["O", 0.8652, 0.5561, 0.6853], ["Al", 0.8588, 0.3311, 0.7207], ["O", 0.4835, 0.7106, 0.7241], ["O", 0.707, 0.6479, 0.7147], ["Al", 0.1524, 0.7037, 0.9446], ["O", 0.4824, 0.4828, 0.9654], ["Al", 0.4906, 0.8095, 0.9424], ["Al", 0.9562, 0.5528, 0.8968], ["Al", 0.1396, 0.3378, 0.7122], ["O", 0.1227, 0.6124, 0.8814], ["Al", 0.2564, 0.6638, 0.7794], ["Al", 0.1508, 0.1387, 0.9377], ["O", 0.9434, 0.7787, 0.7574], ["Al", 0.3163, 0.3796, 0.763], ["O", 0.6053, 0.6502, 0.8746], ["Al", 0.6143, 0.6464, 0.837], ["O", 0.0307, 0.9219, 0.8563], ["O", 0.106, 0.8068, 0.9652], ["O", 0.5079, 0.9591, 0.638], ["O", 0.0466, 0.4363, 0.714], ["Al", 0.7152, 0.4918, 0.7073], ["Al", 0.2647, 0.9825, 0.8997], ["Al", 0.6709, 0.1098, 0.664], ["Al", 0.4993, 0.7856, 0.6527], ["O", 0.7052, 0.8069, 0.823], ["O", 0.2694, 0.9016, 0.8646], ["Al", 0.1161, 0.856, 0.8381], ["O", 0.8515, 0.1856, 0.7402], ["O", 0.196, 0.9467, 0.8053], ["Al", 0.1152, 0.8578, 0.7706], ["Al", 0.5217, 0.8704, 0.7095], ["O", 0.2996, 0.1409, 0.9611], ["Al", 0.9709, 0.958, 0.8862], ["O", 0.8257, 0.5623, 0.8761], ["O", 0.7956, 0.157, 0.6366], ["O", 0.2487, 0.8314, 0.9165], ["O", 0.6764, 0.7668, 0.7656], ["O", 0.9921, 0.6903, 0.8259], ["Sr", 0.1209, 0.695, 0.7065], ["Al", 0.292, 0.5479, 0.8343], ["Al", 0.6309, 0.632, 0.9485], ["O", 0.5251, 0.9839, 0.7348], ["Al", 0.511, 0.3146, 0.6554], ["O", 0.461, 0.0807, 0.7807], ["O", 0.6625, 0.5142, 0.8273], ["Al", 0.8046, 0.7783, 0.7407], ["O", 0.3552, 0.6447, 0.6352], ["O", 0.321, 0.7172, 0.9604], ["O", 0.2792, 0.4986, 0.9038], ["O", 0.7189, 0.15, 0.9099], ["O", 0.8667, 0.4044, 0.8393], ["O", 0.3679, 0.2925, 0.7885], ["Al", 0.8455, 0.0888, 0.7078], ["Al", 0.3512, 0.1164, 0.8003], ["Al", 0.0456, 0.0611, 0.7483], ["O", 0.6772, 0.3651, 0.6378], ["O", 0.6802, 0.964, 0.6886], ["O", 0.5251, 0.1346, 0.6737], ["O", 0.0479, 0.517, 0.9598], ["O", 0.0132, 0.986, 0.9586], ["O", 0.6573, 0.8333, 0.6347], ["Al", 0.4408, 0.2419, 0.9364], ["O", 0.9735, 0.3805, 0.9058], ["Al", 0.5277, 0.9732, 0.772], ["O", 0.807, 0.6989, 0.9639], ["Al", 0.4799, 0.3797, 0.8192], ["Sr", 0.0023, 0.3327, 0.6579], ["Al", 0.3772, 0.9619, 0.663], ["Al", 0.4575, 0.6572, 0.8915], ["Al", 0.49, 0.5594, 0.7065], ["O", 0.205, 0.3642, 0.6366], ["O", 0.2221, 0.8834, 0.6373], ["O", 0.1819, 0.583, 0.8123], ["O", 0.9813, 0.5144, 0.6357], ["Al", 0.0232, 0.3521, 0.9467], ["O", 0.6269, 0.7942, 0.9624], ["O", 0.2481, 0.982, 0.6853], ["Al", 0.2964, 0.7717, 0.8838], ["O", 0.6519, 0.5268, 0.9224], ["O", 0.1627, 0.2585, 0.7443], ["O", 0.6967, 0.0258, 0.7875], ["Al", 0.6695, 0.1583, 0.9448], ["O", 0.0308, 0.9934, 0.6395], ["O", 0.4432, 0.2163, 0.832], ["O", 0.1333, 0.4046, 0.8492], ["O", 0.5149, 0.6487, 0.6732], ["Al", 0.8687, 0.1618, 0.7765], ["O", 0.1299, 0.0188, 0.909]]}, "definitions": "The barrier for holes is the channel's valence edge less the insulator's, and that for electrons is the insulator's conduction edge less the channel's. By our own rule, the glass's valence edge passes over one filled level for every 20 anions, which in oxides usually puts it 0.2 to 0.7 eV under the highest, and with nitrogen can put it further. Its conduction edge passes over up to as many empty levels that are spread over fewer than ten atoms.", "run_times": ["r²SCAN and HSE06 on the channel's crystal (4 atoms): 11 s on 16 vCPUs (Intel Xeon).", "melt, quench and vibrations of the glass with PET-MAD, 6 runs (120 atoms): 1,367 to 4,129 s each on 4 vCPUs (AMD EPYC, Intel Xeon).", "r²SCAN relaxation of the glass in the DFT code, 6 runs (120 atoms): 89 to 369 s each on 16 vCPUs (AMD EPYC, Intel Xeon).", "levels of the glass in the DFT code, once with HSE06 and twice with dielectric-dependent PBE0, 6 runs (120 atoms): 145 to 418 s each on 16 vCPUs (AMD EPYC, Intel Xeon).", "melt and quench of the insulator on the channel with PET-MAD, 10 runs (302 atoms): 867 to 3,947 s each on 16 vCPUs (AMD EPYC, Intel Xeon).", "r²SCAN relaxation of the stack in the DFT code, 10 runs (392 atoms): 369 to 1,184 s each on 16 vCPUs (Intel Xeon)."]}